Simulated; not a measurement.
{"formula": "Eu3Ag2In9", "space_group": "Immm", "property": "magnetic moments under pressure", "method": {"name": "r²SCAN, from cells of slightly less and more volume with the shape and atoms relaxed, at 0 K", "program": "dft", "known_error": "In our tests of r²SCAN on three strongly magnetic metals, the net moment's fall with pressure was within 12% of the measured one in two of them, but three times too small in YFe₂, and in 29 crystals whose d ln m/d ln V was 1 or more, another meta-GGA found no magnetic order in half, and typically differed by a factor of two in the rest."}, "notes": ["The remaining notes are on the crystal's structure and ground state.", "r²SCAN puts Eu's filled 4f levels too high, which narrows the gap of a compound of divalent Eu or closes it, and its volume can be 5% too small.", "r²SCAN can choose the wrong magnetic order in a metal."], "caution": "The crystal's structure or ground state is in some doubt; see the notes after the results.", "values": {"log_moment_slope_with_log_volume": 0.01, "hydrostatic_bulk_modulus_GPa": 50.1}, "structure": {"cell": {"a": 4.789, "b": 10.713, "c": 13.919}, "sites": [["Eu", "2a", 0, 0, 0], ["Eu", "4i", 0, 0, 0.3018], ["Ag", "4h", 0, 0.1807, 0.5], ["In", "2d", 0.5, 0, 0.5], ["In", "8l", 0, 0.2845, 0.1416], ["In", "8l", 0, 0.3667, 0.3492]], "relaxed_in": "r²SCAN", "starting_structure": "a calculated one from the Open Quantum Materials Database"}, "ground_state": {"method": "r²SCAN", "program": "dft", "energy_above_hull_meV_per_atom": 0, "magnetic_order": "antiferromagnetic", "kind_of_order_is_decided_in_this_method": false}, "notes_on_the_results": {"notes": ["With 2% less and more volume (steps of 0.02 in ln V), and the shape and atoms relaxed, in the same magnetic order, the pressure changes by +1.06 and −0.95 GPa, which is a bulk modulus of 50.1 GPa. Each 1% of volume changes a by 0.22%, b by 0.40% and c by 0.37%.", "The integral of the spin density's size, which is 1.55 μB per atom, changes by −0.02% when squeezed and by +0.01% when stretched, so d ln m/d ln V is 0.01.", "The remaining notes are on the crystal's structure and ground state.", "The magnetic order is undecided, since the lowest states are too close to rank with confidence."]}, "run_times": {"this_property": ["r²SCAN relaxation in a fixed cell, 9 runs (28 atoms, 144 k-points, spin-polarised): from 2.7 min (2 steps) to 9.9 min (4 steps) on 16 vCPUs (Intel Xeon), summing to 50 min."]}}